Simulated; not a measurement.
{"formula": "Rh6Ir2Cu", "space_group": "C2/m", "property": "plasma frequency and Fermi velocity", "method": {"name": "r²SCAN", "program": "The DFT code and BoltzTraP2 26.3.1", "known_error": "In our tests on 28 metals, its plasma frequencies missed the measured ones by 13% in the median and were mostly too high, most of all in the magnets Fe and FeSn, at 1.7 and 2.6 times the measured."}, "notes": ["BoltzTraP2 interpolated the bands from 10226 irreducible k-points. The sums over the Fermi surface are at 300 K, without spin–orbit coupling. The plasma frequency is Drude's, unscreened. All electrons are taken to have one mean free path λ, which isn't calculated. Correlations that make electrons heavier are left out."], "structure": {"cell": {"a": 8.473, "b": 3.788, "c": 8.05, "beta": 108.4}, "sites": [["Rh", "4i", 0.001, 0, 0.331], ["Rh", "4i", 0.3324, 0, 0.4437], ["Rh", "4i", 0.3341, 0, 0.1076], ["Ir", "4i", 0.3301, 0, 0.7769], ["Cu", "2a", 0, 0, 0]], "relaxed_in": "r²SCAN", "starting_structure": "a calculated one from the Alexandria database"}, "values": {"plasma_frequency_eV": 4.31, "rms_fermi_velocity_1e5_m_per_s": 2.8, "resistivity_times_mean_free_path_1e-16_ohm_m2": 8.26, "lowest_plasma_frequency_eV": 4.15, "highest_plasma_frequency_eV": 4.56, "resistivity_times_mean_free_path_along_best_axis_1e-16_ohm_m2": 7.67, "resistivity_times_mean_free_path_along_worst_axis_1e-16_ohm_m2": 8.84}, "ground_state": {"method": "r²SCAN", "program": "dft", "energy_above_hull_meV_per_atom": 32, "magnetic_order": "none"}, "notes_on_the_results": {"notes": ["The plasma frequency is 4.56 eV at 9° from the normal to the ab plane, 4.22 along b and 4.15 at 9° from a, with a root mean square of 4.31. On their own k-mesh, these sums have 1.24 states per eV and atom at the Fermi level.", "The resistivity times λ is 7.67 × 10⁻¹⁶ Ω m² at 7° from the normal to the ab plane, 8.36 along b and 8.84 at 7° from a, with a harmonic mean of 8.26."]}, "run_times": {"this_property": ["r²SCAN single point with band energies, 23 runs (9 atoms, 384 k-points): from 9 s (bands at 518 k-points) to 64 s (bands at 930 k-points) on 16 vCPUs, summing to 9.5 min.", "BoltzTraP2, band interpolation and Boltzmann transport, 3 runs (9 atoms): from 4 s (11 bands, 163 irreducible k-points) to 9 s (12 bands, 1,214 irreducible k-points) on 4 vCPUs (Intel Xeon), summing to 17 s.", "BoltzTraP2, band interpolation and Boltzmann transport, 2 runs (9 atoms, 12 bands): 86 s (3,946 irreducible k-points) and 5.0 min (10,226 irreducible k-points) on 32 vCPUs.", "Together these used 6.0 vCPU-hours."]}}